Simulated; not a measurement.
{"formula": "PrCuO2", "space_group": "R-3m", "property": "refractive index and optical absorption", "method": {"name": "r²SCAN by independent particles, moved to HSE06's gap, without excitons, local fields, phonons or spin–orbit coupling", "program": "our DFT code"}, "notes": ["The 4f electrons of Pr are held in the core, so every transition from or to them is missing, and the real crystal can absorb light below these onsets.", "The onsets share the error of HSE06's gap. In our tests on 80 compounds of Cu or Ag, HSE06 missed the measured gap by 0.35 eV on average, and was usually too narrow.", "Coordinates of k are in the reciprocal axes of the conventional cell.", "The remaining notes are on the crystal's structure and ground state.", "Pr is calculated as trivalent, with its 4f electrons held in the core, so their moment and levels are left out. Its PAW file is pslibrary's, regenerated with an added f projector that was set by agreement with VASP.", "r²SCAN binds monovalent Cu in oxides too weakly against divalent Cu and the metal, by about 0.1 eV for each Cu atom in our test against measurement. So it makes Cu₂O unstable against CuO and Cu, though the real one is stable. Pr's filled 4f level can really lie above the anions' bands, and narrow the gap greatly.", "r²SCAN puts Cu's and Ag's filled d levels too high, so such a compound's gap is typically 0.8 to 1.5 eV too narrow, and can close."], "structure": {"cell": {"a": 3.796, "c": 17.014}, "sites": [["Pr", "3a", 0, 0, 0], ["Cu", "3b", 0, 0, 0.5], ["O", "6c", 0, 0, 0.3944]], "relaxed_in": "r²SCAN", "starting_structure": "a measured one from the Crystallography Open Database"}, "values": {"refractive_index_at_long_wavelengths": 2.04, "electronic_permittivity": 4.18, "refractive_index_at_589_nm": 2.13, "refractive_index_at_589_nm_by_polarisation": {"across c": 2.18, "along c": 2.02}, "birefringence_at_long_wavelengths": 0.129, "birefringence_at_589_nm": 0.163, "abbe_number": 16, "onset_of_direct_absorption_at_1_per_μm_eV": 3.83, "onset_above_band_gap_eV": 0.12, "onset_of_direct_absorption_at_10_per_μm_eV": 4.02, "direct_absorption_at_589_nm_per_μm": 0, "efficiency_of_an_ideal_solar_cell_0.5_μm_thick_by_direct_absorption_percent": 0.2}, "ground_state": {"method": "r²SCAN", "program": "our DFT code", "energy_above_hull_meV_per_atom": 35, "magnetic_order_without_4f_moments": "none"}, "notes_on_the_results": {"notes": ["Every transition is moved up by 1.15 eV, which makes the least direct gap 3.81 eV, as in HSE06. The band gap in HSE06 is 3.72 eV, and without phonons nothing is absorbed between the two.", "The transition across r²SCAN's least direct gap, at the zone-boundary point k = (0.5, 0, 0.5), is weak: its Kane energy 2|p|²/m is 0.38 eV, as a mean over polarisations (0.11 across c and 0.93 along c). That is summed over the 2 transitions within about 0.03 eV of the lowest. The first transition at that point whose mean Kane energy is 1 eV or more lies 0.17 eV higher.", "Some polarisation reaches 1 per μm at 3.81 eV, and at 3.94 eV all of them do, a spread of 0.13 eV. By axis, it is first reached at 3.94 eV across c and 3.81 eV along c.", "Up to 11 eV, the mean ε₂, smoothed, has 5 peaks, of which the lowest in energy and the most prominent are 5.8 at 5.0 eV, 3.6 at 7.4 eV, 4.1 at 8.9 eV and 4.2 at 10.5 eV."], "on_the_method": {"known_error": "We have no test with 4f electrons held in the core, and in our tests on 54 other crystals with direct gaps over 1.2 eV, it missed the refractive index measured below the gap by 3% on average."}}, "run_times": {"this_property": ["Our DFT code, HSE06 single point with band energies, 2 runs (4 atoms, 196 k-points): 24 s (bands at 1 k-point) and 33 s (bands at 3 k-points) on 16 vCPUs (AMD EPYC).", "Our DFT code, r²SCAN single point with independent-particle optics, 2 runs (4 atoms, 256 k-points): 5 s (1 k-point for the optics, 13 empty bands) and 37 s (20 empty bands) on 4 vCPUs (AMD EPYC).", "Together these used 18 vCPU-minutes."]}}